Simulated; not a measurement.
{"formula": "Ca5Bi3F", "space_group": "I4/mcm", "property": "point defect", "of": {"defect": "Dy on Ca's site", "site": ["Ca", "4c", 0, 0, 0]}, "method": {"name": "r²SCAN+rVV10 supercell at one k-point, searched from several starting structures in PBEsol, corrected for its size, and set against HSE06's band edges, with the 4f electrons of Dy held in the core, as many as Dy³⁺ has", "program": "VASP 6.6.1, with our DFT code for the band edges and the permittivity, and pydefect 0.10.1 for the correction", "known_error": "This sort of defect wasn't checked systematically, but donors' levels deeper than 0.1 eV were 0.4 eV from measured ones on average, and anion vacancies' 0.6 eV; any level at which the 4f shell of Dy gains or loses an electron is missing, and so is any charge that needs one; formation energies were 0.5 eV off for Schottky and Frenkel pairs, nearly all in halides, and a like calculation of neutral oxygen vacancies was 0.8 eV off."}, "notes": ["Charges from +1 to −1 were calculated, in a supercell of 72 atoms whose images lie 12.2 Å apart. There, at one mean-value k-point, away from Γ, VASP relaxed eleven defect structures with PBEsol, and then, with r²SCAN+rVV10, the best at each charge that the defect held. A relaxation stops, often at its first step in the second functional, once it is predicted to gain under 4 meV more in the first or 8 meV in the second, and that gain is counted. One that runs out of steps may have up to 50 meV left. The size correction (after Kumagai and Oba) uses a static permittivity of 18 to 25 by axis, from our DFT code's perturbation theory with r²SCAN. That functional gives this crystal a direct gap of only 0.48 eV, so the permittivity is a rough one, from a coarse k-mesh that avoids the points of high symmetry. Of two sites it is on the one that is lowest at a charge of +1, by 0.27 eV in PBEsol. Its other charges were started only there, and on another site its levels may differ.", "Only the nearest neighbours are listed, so longer bonds may be left out.", "The remaining notes are on the crystal's structure and ground state.", "Without spin–orbit coupling, the gap in r²SCAN+rVV10 of a compound of Pb, Bi or Po can be far wider than the real one, as it is in PbTe and Bi₂Te₃.", "With spin–orbit coupling a gap in r²SCAN+rVV10 is usually too narrow, so it needn't be nearer the real one than the gap without."], "caution": "Some of these results are doubtful; see the notes after them.", "structure": {"cell": {"a": 8.601, "c": 13.937}, "sites": [["Ca", "4c", 0, 0, 0], ["Ca", "16l", 0.1466, 0.6466, 0.1421], ["Bi", "4a", 0, 0, 0.25], ["Bi", "8h", 0.3429, 0.8429, 0], ["F", "4b", 0, 0.5, 0.25]], "relaxed_in": "r²SCAN+rVV10", "starting_structure": "a guess, made by putting other elements into another crystal's structure, and relaxing or resizing it with learned potentials"}, "values": {"host_band_gap_eV": 0.42, "stable_charges": [1, 0], "transition_levels": [{"charges": "+1/0", "above_valence_band_eV": 0.42, "below_conduction_band_eV": 0.01, "kind": "shallow donor"}], "formation_energy_with_fermi_level_at_valence_band_top_eV": {"+1": -0.11, "0": 0.31}, "formation_energy_with_fermi_level_in_mid_gap_eV": 0.1, "growth_for_these_energies": {"favours_the_defect": "most", "chemical_potentials_from_elements_at_0_K_eV": {"Dy": -0.34, "Ca": -0.5}, "in_equilibrium_with": ["solid CaF₂ from the Materials Project", "solid Ca₅Bi₃ from the Materials Project", "solid Ca₃DyBi₃ (structure by analogy)"]}}, "ground_state": {"method": "r²SCAN+rVV10", "program": "our DFT code", "energy_above_hull_meV_per_atom": 0, "magnetic_order": "none"}, "notes_on_the_results": {"notes": ["Aligned by the mean electrostatic potential, HSE06's valence-band top lies 0.10 eV below r²SCAN+rVV10's, and its conduction-band bottom 0.09 eV below r²SCAN+rVV10's, whose gap is 0.41 eV with the supercell's settings. Spin–orbit coupling is left out, and may narrow that gap by up to about 1 eV. Unless it is said below, a deep level stays put while those edges move, so its depth changes by that edge's shift.", "The level (+1/0) is shallow: no deeper state of its electron was found by a search that began in PBEsol, and a hydrogen-like model with a calculated band mass of 0.18 free-electron masses binds it by under 0.01 eV.", "At a charge of +1, it has 6 Bi at 3.20 to 3.41 Å and 8 Ca at 3.88 Å, where Ca had 6 Bi at 3.24 to 3.48 Å and 8 Ca at 3.84 Å.", "The 4f electrons of Dy are held in the core, so any band edge, level or trapping that they would bring is left out. At a charge of −1 the extra electrons spread widely from each of the search's usual starting structures that settled in PBEsol, whose conduction band lies too low. So four distorted starting structures were relaxed again at a k-point where that band lies 0.44 eV higher. None gave a settled structure with those electrons localised in the gap. A DX centre isn't ruled out.", "F₂ is taken as no richer than at 1000 K and 1 bar, and all else is at 0 K. With the Fermi level less than 0.11 eV above the valence-band top its energy is below zero, so it would form until it had pushed the Fermi level back."]}, "run_times": {"this_property": ["Our DFT code, r²SCAN single point, 2 runs (18 atoms): 12 s (16 k-points) and 19 s (75 k-points) on 4 vCPUs (AMD EPYC).", "Our DFT code, r²SCAN single point with band energies (18 atoms, 75 k-points, bands at 49 k-points): 19 s on 16 vCPUs (AMD EPYC).", "Our DFT code, r²SCAN single point with band energies (18 atoms, 75 k-points, bands at 3 k-points): 18 s on 4 vCPUs (AMD EPYC).", "Our DFT code, HSE06 single point with band energies (18 atoms, 32 k-points, bands at 1 k-point): 2.6 min on 16 vCPUs (AMD EPYC).", "Our DFT code, r²SCAN single point with band energies (18 atoms, 75 k-points, bands at 4 k-points): 16 s on 4 vCPUs (AMD EPYC).", "Our DFT code, r²SCAN DFPT permittivity and Born charges with their ground state (18 atoms, 16 k-points): 2.9 min on 16 vCPUs (AMD EPYC).", "Our DFT code, r²SCAN DFPT Γ-point phonons with their ground state (18 atoms, 16 k-points): 18 min on 16 vCPUs (AMD EPYC).", "pydefect, finite-size charge corrections, 10 runs: 2 to 3 s each on 4 vCPUs (AMD EPYC), summing to 22 s.", "Its runs, timed or not, include those on the perfect crystal, and any on an element, but not those behind its hull of competing phases."]}}